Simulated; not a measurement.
{"formula": "KPbNpCl6", "space_group": "P-31c", "property": "orbital make-up of the electronic states", "method": {"name": "r²SCAN+U (U = 1 eV on Np), with Löwdin's projections of the states", "program": "dft", "known_error": "We haven't tested it with a U on an f shell, and without a U another choice of orbitals often changes a share by 10 to 60% of itself, and typically moves a centre by 0.1 eV, or by 0.3 for an early metal's d and 0.7 for a metal's p."}, "notes": ["The DFT code projects the states on free atoms' orbitals, made orthogonal by Löwdin's method, and our own script averages over energy, so counts and shares are approximate.", "A shell's centre is the mean energy of the middle 80% of its filled states, over all its element's atoms, and its marks are the means around their 10% and 90% points. Its count includes its share of the bonds, so a formally empty shell has one too.", "Energies are from the valence-band top, and states are counted down to −12 eV, or −17 for K 3p, Pb 6s, Pb 6p, Np 6d and Cl 3p. A shell may have gaps between its marks, so its centre is a mean and needn't be a level. Weight in a distant band can pull a mark far out, and the centre too.", "The U lowers the filled states of the shell that it acts on and raises the empty ones, so these figures depend on its size.", "In reality the 5f states of Np are much changed by spin–orbit coupling and by correlation, which are left out, so their figures are only a rough guide.", "The shares of the highest filled and the lowest empty state are means over any states that are degenerate with them. Those within 0.3 eV can differ, since a flatter band nearby can outweigh that state.", "The rest of the states lies in shells that aren't named, such as most elements' outer s, or in no orbital, as between the atoms. Most metals' empty p shells aren't projected on, so their neighbours' counts and shares take in part of that weight.", "The d shell of Np is wide enough to take in part of the neighbours' states, so its weight in the filled states can be too high.", "These states are calculated without spin–orbit coupling, which would split Pb 6p.", "The remaining notes are on the crystal's structure and ground state.", "The ground state's moments on neptunium are the spins alone, without the orbital moments that spin–orbit coupling brings. The real moments on neptunium, and their order, may be quite different, or they may vanish.", "With spin–orbit coupling a gap in r²SCAN+U is usually too narrow, so it needn't be nearer the real one than the gap without.", "r²SCAN+U can choose the wrong magnetic order, or give one to a crystal that really has none."], "caution": "The crystal's structure or ground state is in some doubt; see the notes after the results.", "values": {"filled_shells": {"K 3p": {"electrons_per_atom": 6.0, "centre_eV": -13.23, "lower_mark_eV": -13.3, "upper_mark_eV": -13.2}, "Pb 6s": {"electrons_per_atom": 2.0, "centre_eV": -7.18, "lower_mark_eV": -8.5, "upper_mark_eV": -1.8}, "Pb 6p": {"electrons_per_atom": 1.2, "centre_eV": null, "lower_mark_eV": null, "upper_mark_eV": -3.4}, "Np 6d": {"electrons_per_atom": 1.6, "centre_eV": null, "lower_mark_eV": null, "upper_mark_eV": -2.8}, "Np 5f": {"electrons_per_atom": 4.2, "centre_eV": -0.27, "lower_mark_eV": -2.0, "upper_mark_eV": 0.0}, "Cl 3p": {"electrons_per_atom": 5.5, "centre_eV": -3.14, "lower_mark_eV": -4.1, "upper_mark_eV": -2.4}}, "shares_within_0.3_eV_of_the_valence_band_top_percent": {"Np 5f": 91, "Cl 3p": 8, "the rest": 1}, "shares_within_0.3_eV_of_the_conduction_band_bottom_percent": {"Np 5f": 94, "Cl 3p": 3, "Pb 6p": 1, "the rest": 2}, "shares_of_the_highest_filled_state_percent": {"Np 5f": 88, "Cl 3p": 12, "the rest": 1}, "shares_of_the_lowest_empty_state_percent": {"Np 5f": 92, "Pb 6p": 4, "Cl 3p": 3, "the rest": 2}, "other_spins_edge_below_the_valence_band_top_eV": 1.76, "other_spins_edge_above_the_conduction_band_bottom_eV": 0.54, "top_and_bottom_have_opposite_spins": false}, "structure": {"cell": {"a": 7.375, "c": 13.141}, "sites": [["K", "2b", 0, 0, 0], ["Pb", "2c", "1/3", "2/3", 0.25], ["Np", "2d", "2/3", "1/3", 0.25], ["Cl", "12i", 0.0145, 0.3691, 0.6309]], "relaxed_in": "r²SCAN+U (U = 1 eV on Np)", "starting_structure": "a calculated one from the Alexandria database"}, "ground_state": {"method": "r²SCAN+U", "program": "dft", "energy_above_hull_meV_per_atom": 52, "magnetic_order": "ferromagnetic", "kind_of_order_is_decided_in_this_method": false}, "notes_on_the_results": {"notes": ["Part of Pb 6p lies far down, among the s bands, which pull its lower mark down to −15.2 eV, and can pull its centre too, which comes out at −5.30 eV, so neither is given as a value.", "Part of Np 6d lies far down, among the s bands, which pull its lower mark down to −15.4 eV, and can pull its centre too, which comes out at −5.69 eV, so neither is given as a value.", "The highest energy at which K 3p holds most of the states is −13.16 eV, and the next band begins 5.05 eV above that.", "The remaining notes are on the crystal's structure and ground state.", "The magnetic order is undecided, since the lowest states are too close to rank with confidence. The spins lie 7.4 Å or more apart and hardly couple, so they would be paramagnetic at all but the lowest temperatures.", "The electrons with a U may settle in several states, and this is the lowest that a search found in this cell."]}, "run_times": {"this_property": ["r²SCAN+U single point with density of states (18 atoms, 48 k-points, 405-point k-mesh for the density of states, spin-polarised): 94 s on 16 vCPUs (Intel Xeon)."]}}